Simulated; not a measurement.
{"formula": "SrAg(CO3)2", "space_group": "C2/c", "property": "phonon spectrum", "method": {"name": "harmonic phonons by finite displacements in r²SCAN", "program": "Our DFT code for the forces and phonopy 4.13 for the interpolation, with our own scripts for the force constants and sums", "known_error": "In our tests of r²SCAN, 11 of 136 crystals with a measured structure had an imaginary mode, and in 7 crystals whose lowest mode was at 20i to 73i cm⁻¹, VASP's lay within 9 cm⁻¹ of it."}, "notes": ["The force constants are from frozen waves at 6 distinct wavevectors, on a superlattice that is at least 13 Å across.", "The zone's boundary is listed only where a wave doubles the cell.", "The dispersion's lines are in the reciprocal axes of the conventional cell, and run from Γ up to the wave that doubles the primitive cell. A point with * is interpolated, which is least sure for the lowest branches, and can make a real mode imaginary. Without the LO–TO splitting, its longitudinal modes may be too low at ζ = 0, and any interpolated point is less sure.", "A negative frequency is an imaginary one.", "Wavevectors q are in the reciprocal axes of the conventional cell. After ≡ comes the shortest equivalent one.", "The remaining notes are on the crystal's structure and ground state.", "r²SCAN can choose the wrong magnetic order, or give one to a crystal that really has none."], "caution": "Some of these results are doubtful; see the notes after them.", "structure": {"cell": {"a": 7.885, "b": 10.71, "c": 6.929, "beta": 111.9}, "sites": [["Ag", "4e", 0, 0.1122, 0.25], ["Sr", "4e", 0, 0.5885, 0.25], ["C", "8f", 0.2487, 0.3484, 0.2832], ["O", "8f", 0.1243, 0.3987, 0.1281], ["O", "8f", 0.1477, 0.076, 0.5754], ["O", "8f", 0.2281, 0.2694, 0.7013]], "relaxed_in": "r²SCAN", "starting_structure": "a calculated one from the Alexandria database"}, "values": {"has_imaginary_modes": true, "most_imaginary_frequency_cm-1": -52, "most_imaginary_at": "Γ", "highest_frequency_cm-1": 1552, "optical_frequencies_at_gamma_cm-1": [-52, 44, 44, 65, 68, 80, 81, 99, 109, 109, 118, 130, 130, 145, 157, 160, 166, 166, 167, 189, 195, 205, 211, 236, 237, 237, 245, 253, 270, 279, 295, 299, 299, 647, 656, 660, 664, 696, 697, 700, 700, 828, 828, 833, 836, 1080, 1081, 1085, 1088, 1342, 1357, 1366, 1387, 1445, 1470, 1479, 1491], "frequencies_at_zone_boundary_cm-1": {"q = (1, 0, 0) ≡ (0, 1, 0)": [-45, 7, 38, 53, 56, 59, 73, 79, 81, 99, 112, 119, 126, 129, 134, 138, 148, 155, 156, 165, 173, 187, 188, 192, 212, 214, 218, 223, 236, 240, 255, 263, 286, 292, 300, 306, 650, 653, 659, 667, 694, 695, 699, 700, 827, 829, 834, 835, 1080, 1081, 1086, 1088, 1333, 1341, 1383, 1385, 1458, 1461, 1485, 1552], "q = (1, 0, 1/2) ≡ (0, 1, 1/2)": [-39, -39, 26, 26, 58, 58, 98, 98, 101, 101, 111, 111, 122, 122, 143, 143, 153, 153, 157, 157, 172, 172, 189, 189, 208, 208, 230, 230, 248, 248, 253, 253, 281, 281, 308, 308, 652, 652, 662, 662, 692, 692, 703, 703, 828, 828, 835, 835, 1081, 1081, 1086, 1086, 1354, 1354, 1366, 1366, 1455, 1455, 1512, 1512], "q = (1/2, 1/2, 0)": [-37, 28, 39, 43, 60, 64, 70, 79, 92, 93, 106, 112, 118, 122, 129, 134, 141, 142, 150, 152, 181, 183, 195, 197, 199, 209, 234, 243, 245, 251, 258, 262, 268, 275, 312, 321, 651, 654, 660, 663, 694, 696, 698, 706, 831, 831, 832, 833, 1082, 1083, 1085, 1086, 1358, 1361, 1373, 1387, 1463, 1469, 1480, 1506], "q = (0, 0, 1/2)": [-21, -21, 46, 46, 52, 52, 54, 54, 81, 81, 100, 100, 114, 114, 126, 126, 140, 140, 165, 165, 179, 179, 199, 199, 200, 200, 246, 246, 252, 252, 259, 259, 273, 273, 312, 312, 651, 651, 662, 662, 696, 696, 701, 701, 828, 828, 834, 834, 1083, 1083, 1085, 1085, 1353, 1353, 1387, 1387, 1469, 1469, 1479, 1479], "q = (1/2, 1/2, 1/2)": [5, 24, 39, 44, 65, 67, 70, 81, 83, 93, 107, 107, 114, 119, 130, 133, 142, 145, 156, 167, 172, 177, 187, 204, 206, 208, 223, 230, 243, 245, 259, 264, 285, 285, 305, 314, 651, 652, 661, 665, 693, 697, 699, 702, 831, 831, 832, 833, 1081, 1081, 1086, 1089, 1336, 1363, 1368, 1376, 1448, 1477, 1486, 1506]}, "dispersion_cm-1": {"(ζ, 0, 0)": {"ζ = 0": [-52, 0, 0, 0, 44, 44, 65, 68, 80, 81, 99, 109, 109, 118, 130, 130, 145, 157, 160, 166, 166, 167, 189, 195, 205, 211, 236, 237, 237, 245, 253, 270, 279, 295, 299, 299, 647, 656, 660, 664, 696, 697, 699, 700, 828, 828, 833, 836, 1080, 1081, 1085, 1088, 1342, 1357, 1366, 1387, 1445, 1470, 1479, 1491], "ζ = 1/2*": [-42, 12, 30, 61, 66, 70, 72, 84, 91, 94, 97, 103, 114, 124, 129, 133, 140, 140, 154, 166, 170, 182, 190, 190, 204, 214, 236, 239, 247, 251, 261, 262, 268, 275, 313, 319, 651, 653, 660, 663, 694, 694, 699, 708, 831, 831, 832, 833, 1083, 1083, 1084, 1085, 1359, 1365, 1374, 1382, 1461, 1467, 1479, 1511], "ζ = 1": [-45, 7, 38, 53, 56, 59, 73, 79, 81, 99, 112, 119, 126, 129, 134, 138, 148, 155, 156, 165, 173, 187, 188, 192, 212, 214, 218, 223, 236, 240, 255, 263, 286, 292, 300, 306, 650, 653, 659, 667, 694, 695, 699, 700, 827, 829, 834, 835, 1080, 1081, 1086, 1088, 1333, 1341, 1383, 1385, 1458, 1461, 1485, 1552]}, "(0, ζ, 0)": {"ζ = 0": [-52, 0, 0, 0, 44, 44, 65, 68, 80, 81, 99, 109, 109, 118, 130, 130, 145, 157, 160, 166, 166, 167, 189, 195, 205, 211, 236, 237, 237, 245, 253, 270, 279, 295, 299, 299, 647, 656, 660, 664, 696, 697, 699, 700, 828, 828, 833, 836, 1080, 1081, 1085, 1088, 1342, 1357, 1366, 1387, 1445, 1470, 1479, 1491], "ζ = 1/2*": [-49, 18, 31, 37, 53, 60, 73, 85, 88, 90, 91, 105, 118, 125, 129, 133, 148, 155, 158, 166, 168, 175, 190, 198, 208, 211, 222, 230, 239, 243, 256, 267, 281, 297, 298, 303, 648, 655, 659, 666, 693, 695, 700, 701, 827, 829, 833, 836, 1081, 1082, 1085, 1087, 1338, 1348, 1375, 1387, 1449, 1468, 1479, 1523], "ζ = 1": [-45, 7, 38, 53, 56, 59, 73, 79, 81, 99, 112, 119, 126, 129, 134, 138, 148, 155, 156, 165, 173, 187, 188, 192, 212, 214, 218, 223, 236, 240, 255, 263, 286, 292, 300, 306, 650, 653, 659, 667, 694, 695, 699, 700, 827, 829, 834, 835, 1080, 1081, 1086, 1088, 1333, 1341, 1383, 1385, 1458, 1461, 1485, 1552]}, "(0, 0, ζ)": {"ζ = 0": [-52, 0, 0, 0, 44, 44, 65, 68, 80, 81, 99, 109, 109, 118, 130, 130, 145, 157, 160, 166, 166, 167, 189, 195, 205, 211, 236, 237, 237, 245, 253, 270, 279, 295, 299, 299, 647, 656, 660, 664, 696, 697, 699, 700, 828, 828, 833, 836, 1080, 1081, 1085, 1088, 1342, 1357, 1366, 1387, 1445, 1470, 1479, 1491], "ζ = 1/4*": [-43, 17, 28, 45, 50, 61, 67, 70, 77, 93, 93, 101, 111, 116, 124, 131, 136, 141, 155, 163, 175, 181, 186, 199, 203, 205, 237, 244, 244, 247, 256, 269, 276, 281, 303, 315, 650, 653, 662, 662, 695, 698, 700, 701, 828, 828, 833, 835, 1081, 1082, 1085, 1087, 1349, 1355, 1378, 1383, 1457, 1467, 1482, 1486], "ζ = 1/2": [-21, -21, 46, 46, 52, 52, 54, 54, 81, 81, 100, 100, 114, 114, 126, 126, 140, 140, 165, 165, 179, 179, 199, 199, 200, 200, 246, 246, 252, 252, 259, 259, 273, 273, 312, 312, 651, 651, 662, 662, 696, 696, 701, 701, 828, 828, 834, 834, 1083, 1083, 1085, 1085, 1353, 1353, 1387, 1387, 1469, 1469, 1479, 1479]}}, "density_of_states": {"bin_width_cm-1": 100, "percent_of_modes": [15, 23, 17, 3, 0, 0, 11, 2, 7, 0, 7, 0, 0, 7, 5, 1], "percent_imaginary": 1.9}, "mean_frequency_cm-1": null, "zero_point_energy_meV_per_atom": null, "vibrational_entropy_J_per_K_mol_atoms": null, "isochoric_heat_capacity_J_per_K_mol_atoms": null}, "ground_state": {"method": "r²SCAN", "program": "our DFT code", "energy_above_hull_meV_per_atom": 69, "magnetic_order": "antiferromagnetic"}, "notes_on_the_results": {"notes": ["No Born charges could be had, so the LO–TO splitting is left out near Γ, and the top of each band of modes may be too low. So may the highest frequency, and any gap between the bands may be too wide or not be real.", "There are imaginary modes at 5 of the 6 wavevectors that were calculated. The lowest calculated mode is 52i cm⁻¹ at Γ. It has 60% of its kinetic energy on O and 35% on Ag. O moves furthest. So the crystal would distort at 0 K, unless zero-point motion prevents it. Heat can make such a structure stable, which harmonic phonons can't show.", "The sums over the modes don't count as values, since they need every mode to be real. With every imaginary mode, which is 1.9% of all, taken as a real one of the same size, the sums over the zone give a mean frequency of 503 cm⁻¹, a zero-point energy of 93.5 meV per atom, and at 298 K an entropy of 23.1 and a heat capacity of 16.5 J/(K·mol of atoms). The lowest gap in the spectrum runs from 321 to 647 cm⁻¹.", "The forces are those of its calculated antiferromagnetic order at 0 K.", "The remaining notes are on the crystal's structure and ground state.", "Started from a learned potential's guess instead, DFT relaxes the crystal into another form, with space group C2/c and 13.14 Å³ per atom, which is 36 meV per atom lower, and which the energy above the hull doesn't count.", "In r²SCAN, a gap as narrow as this crystal's is often half the real one, or less."]}, "run_times": {"this_property": ["Our DFT code, r²SCAN single point, 139 runs (spin-polarised): from 39 s (20 atoms, 240 k-points) to 2.7 min (40 atoms, 120 k-points) on 16 vCPUs (AMD EPYC), summing to 3.6 h.", "Our DFT code, PBEsol+U single point (20 atoms, 36 k-points, spin-polarised): 18 s on 4 vCPUs (AMD EPYC).", "Our DFT code, PBEsol+U single point (20 atoms, 384 k-points): 16 s on 16 vCPUs (AMD EPYC).", "Our DFT code, PBEsol+U relaxation, 3 runs (20 atoms, spin-polarised): from 31 s (144 k-points, 2 steps) to 45 s (84 k-points, 8 steps) on 16 vCPUs (AMD EPYC), summing to 1.9 min.", "Our DFT code, PBEsol+U single point with band energies, 3 runs (20 atoms, 384 k-points): from 17 s (bands at 11 k-points) to 27 s (bands at 252 k-points) on 16 vCPUs (AMD EPYC), summing to 65 s.", "phonopy, phonon spectrum and thermal properties from given force constants (20 atoms): 3 s on 4 vCPUs (AMD EPYC).", "phonopy, phonon density of states from given force constants (20 atoms): 2 s on 4 vCPUs (AMD EPYC).", "phonopy, phonon dispersion from given force constants (20 atoms): 2 s on 4 vCPUs (AMD EPYC).", "Together these used 58 vCPU-hours."]}}